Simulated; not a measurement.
{"formula": "NiAu2Sb6", "space_group": "P-31m", "property": "optical response and colour of a metal", "method": {"name": "r²SCAN+rVV10", "program": "dft", "known_error": "In our tests on 21 metals, its reflectance near 633 nm missed the measured one by 4 percentage points in the median, but by 19 to 28 in copper, TiN and AuAl₂, and in an earlier test by 38 in VN."}, "notes": ["The spectrum is that of independent particles, without local fields or spin–orbit coupling. The free electrons' damping isn't calculated, but taken as 0.1 eV. The transitions between bands are smeared by 0.1 eV, and their lifetimes, which would smooth peaks and dips, are left out.", "A reflectance is a flat surface's at normal incidence, and the colour is that of its mirror reflection in daylight. They and ε are means over polarisations. The film is free-standing and has that mean ε, and the sunlight is AM1.5G. The sphere is far smaller than the wavelength, and a value for a range is a mean over photon energy.", "r²SCAN+rVV10 puts the filled d bands of Au too high, so any transitions from them begin too low, in a true metal by some tenths of an eV.", "The lowest plasmon is taken as the first energy at which ε₁ rises through zero with an ε₂ under 2, or under 5 if that zero is sharp. The strongest peak of energy loss can lie far higher. Over 8 eV ε₁ often grazes zero, so the plasmon can be many eV wide, and another zero could have counted. Its energy hasn't been tested against measurement."], "values": {"unscreened_plasma_energy_of_free_electrons_eV": 4.8, "least_unscreened_plasma_energy_over_polarisations_eV": 4.63, "polarisation_of_plasmon_and_onset": "none, as they are those of the mean ε", "lowest_plasmon_eV": 15.79, "interband_onset_eV": null, "reflectance_percent": {"450 nm": 68, "550 nm": 68, "633 nm": 72, "650 nm": 72}, "permittivity_at_633_nm": {"ε1": -17, "ε2": 29}, "interband_ε2": {"0.5 eV": 120, "0.75 eV": 71, "1 eV": 59, "1.25 eV": 47, "1.5 eV": 44, "2 eV": 27, "3 eV": 14, "5 eV": 4.6}, "plasmonic_quality_−ε1/ε2_at_633_nm": 0.6, "colour_CIELAB": {"L*": 87, "a*": 2, "b*": 1, "C*": 3}, "sunlight_absorbed_by_an_opaque_piece_percent": 28, "daylight_through_a_10_nm_film_percent": 17, "width_of_hyperbolic_range_eV": 0.0, "absorption_of_a_small_sphere_in_water_um2_per_um3": {"400 to 700 nm": 11, "700 to 1350 nm": 2.9}, "mean_interband_ε2_from_800_to_2500_nm": 63}, "structure": {"cell": {"a": 6.828, "c": 5.441}, "sites": [["Ni", "1a", 0, 0, 0], ["Au", "2d", "1/3", "2/3", 0.5], ["Sb", "6k", 0.3468, 0, 0.1983]], "relaxed_in": "r²SCAN+rVV10", "starting_structure": "a calculated one from the Alexandria database"}, "ground_state": {"method": "r²SCAN+rVV10", "program": "dft", "energy_above_hull_meV_per_atom": 80, "magnetic_order": "none"}, "notes_on_the_results": {"notes": ["The free electrons' plasma energy is 4.80 eV (4.9 across c and 4.6 along c). With the transitions between bands, the lowest plasmon lies at 15.79 eV, where the mean ε₁ rises through zero and ε₂, with the free electrons' part, is 0.63.", "The mean ε₂ of the transitions between bands is already over 1 at 0.3 eV, the lowest energy that is looked at, so no onset is given. A clear window, in which it stays under 1 just above the plasmon, is looked for only where the plasmon lies under 5 eV.", "At 633 nm, depending on the polarisation, it reflects 75% across c and 66% along c, a contrast of 9 points.", "The absorption of a small sphere of it in water has no strong, clear peak between 0.5 and 5 eV, but rises to 118 μm² per μm³ by 5 eV. The sphere's plasmon needs ε₁ near −3.5 and a small ε₂."]}, "run_times": {"this_property": ["r²SCAN+rVV10 single point with independent-particle optics (9 atoms, 324 k-points, 142 bands, k·p interpolation between the k-points): 1.9 min on 4 vCPUs (AMD EPYC)."]}}